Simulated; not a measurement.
{"film": "amorphous In–Ga–Zn oxide (In:Ga:Zn = 1:3:2)", "defect": "one or two trapped holes", "series": "Trapped holes in amorphous In–Ga–Zn oxide (In:Ga:Zn = 1:3:2), from site to site", "method": "Plane-wave PAW DFT in our DFT code, at the one k-point (¼, ¼, ¼) and at the film's own fixed lattice. r²SCAN found the structures, with the middle of a smooth cutoff at 330 eV in the searches and then at 540 eV. HSE06, DD-PBE0 and HISS are single points at those structures, at 510 eV. DD-PBE0 has 1/ε∞ = 0.294 of exact exchange, by the film's calculated ε∞, and HISS is a double range-separated hybrid. An even number of electrons was relaxed without spin, and then tested for a lower magnetic state in r²SCAN, but not in the hybrids. \"HSE06, relaxed\" is no single point, but has each structure converged again in HSE06. At each charge DFT relaxed starting structures about the site. Where a first round of those gave a form of the wanted sort, with an even number of electrons, a learned potential proposed more. The lowest form of that sort was taken, which needn't be the lowest in the cell. Where hops were searched, it then settled, step by step, into any lower minimum that it reaches with its charge kept, either over less than 0.2 eV or, if that minimum is no hop away, by a way no higher than its lowest hop. The film wasn't annealed about it. No atom comes or goes, and charge 0 is the perfect film. At +2 two O are bonded, as a peroxide. The first starts lay within about 3.5 Å of the chosen O, and were followed wherever they relaxed to. At +1 one hole is trapped, within 4.2 Å of the chosen O, and may lie on other atoms. A single hole counts as trapped if two atoms have at least 0.45 of its spin in r²SCAN, by Hirshfeld's moments. r²SCAN tends to spread a hole, and to distort the film too little about it. It may find none where a hybrid would, and the hybrids' single points may bind one too weakly. That, or a missed form, would make the correlation energy U too low. So a hole was also relaxed in HSE06 directly, with the metals pushed back from one O near the defect, and the spin set there. It began from r²SCAN's lowest minimum, or from the form with no hole, and r²SCAN's starts may include its result. In \"HSE06, relaxed\", levels and comparisons between sites take the lower of the two forms, unless that hole went over 4.2 Å away. Where it's over 0.1 eV the lower, those comparisons leave out the other methods' values that involve this charge, as a film's means always do. They leave out those values in every method where HSE06's hole didn't stay at the defect, and r²SCAN's lies over 0.2 eV above one that spread or went elsewhere. A formation energy has the Fermi level at the same method's conduction edge and has Kumagai and Oba's correction for a charge's images. A level (q/q′) is the Fermi level at which those charges' lowest forms tie. Unless they say otherwise, levels are counted from the same method's conduction edge in the perfect cell, with its atoms at rest, so a positive one is in the band. The valence edge is that cell's highest filled level, and a level under it means that the holes would rather be in the band. Two charges' forms may lie at different places, and what is calculated from both then includes the energy of that move. The edges are from a 2×2×2 mesh through Γ. Electrons that spread over more than a quarter of the atoms are the band's, and give no value. Atoms' charges and spins, lengths and harmonic wavenumbers are r²SCAN's, the last with all but the defect's own atoms held. A free energy adds the ideal gases, those atoms' modes and an O₂'s spin states, less the chosen O's three modes for each O of the film that those atoms include or replace, and no other change in the film's vibrations or edges. To see whether the glass itself had relaxed, each of r²SCAN's forms was undone and relaxed, which can miss a gain. A form one hop away wasn't, and may include one. It's the end of a hop that was recorded, and others may end lower. In, Ga and Zn count as bonded to O, F or N within 2.65, 2.35 and 2.5 Å, and to Cl within 0.35 more. Two anions are bonded within 2.1 Å, or 2.3 with Cl. A metal's count of O leaves out an added O₂. Its bond to O is broken or made if it passes that length by 0.15 Å on both sides. Coordinates are in Å from the middle of the defect's anions, or from the O that has most of a lone hole, as are a form's distances to the chosen site and to other forms. The film's change leaves out any atom that is added or taken out, with its bonds.", "film's_making": "The film is modelled by 8 cubic, periodic and stoichiometric cells of 168 atoms, with no surface and no hydrogen of their own. A learned potential cooled each from a melt, at 10 K/ps from 1,900 to 700 K, at no pressure. r²SCAN relaxed the cells to zero pressure, though a cube keeps a shear stress of about 1 GPa, and aged them: it put a vacancy (neutral, and +2) or a proton at each O, or a hydride beside each metal atom, relaxed, undid that and relaxed again, and kept any form that was over 0.04 eV lower with no O–O or metal–metal bond. A wider search can still find lower ones. A sputtered or ALD film isn't made so, and its structure may differ.", "known_errors": "At 30 sites of ten such defects in three compositions, r²SCAN's search was repeated with up to twice the starts and other random shakes. Of their 55 forms, 51 kept their energy within 0.05 eV. The other four differed by 0.3 to 0.5 eV (20 to 35% of r²SCAN's mean gap), two each way, so a search can miss a lower form. In cells four times as large, relaxed again in r²SCAN at the lower cutoff and with no new search, 55 formation energies moved by 0.13 eV, and 39 levels by 0.12 (root mean squares; both about 9% of that gap). Those of charged added O, of two holes and of two trapped electrons moved by up to 0.5. One lone hole spread further there. At the same structures, 16 r²SCAN levels differed in VASP by 0.04 eV, and 47 formation energies by 0.08 (root mean squares; 3 and 6% of that gap). From each method's conduction edge, 27 two-electron levels of added O, and of N, F or Cl in an O's place, lay on average 0.60 eV higher in r²SCAN than in the RPA with G₀W₀'s edge, and 0.42 higher in HSE06 (20 and 14% of G₀W₀'s gap). DD-PBE0's and HISS's differed from the RPA's by 2 and 4% of it (root mean squares).", "lab_check": "No energy or level of this defect in an amorphous film was compared with a measurement, so those and their trends with composition are unchecked. We found no sound measured energy of a peroxide of In, Ga or Zn. In crystals, the enthalpies of making Li₂O₂, SrO₂ and BaO₂ from their metals' oxides and O₂ were compared with measured ones, at 298 K and with r²SCAN's harmonic modes. HSE06's were too high by 0.29 eV for each added O (a root mean square; 49% of their size), which misses our bar of 0.2 eV, DD-PBE0's by 49%, HISS's by 41% and r²SCAN's by 27%. HSE06's changes between metals were off by 17% of the measured changes, within our bar of 50%. In crystalline β-Ga₂O₃ a spin resonance is put down to a hole that traps itself on one O, though that is disputed. r²SCAN's search found none there, which is a miss. HSE06's direct relaxation was added after that, and so doesn't count, but traps one, with its level 0.14 eV (3% of the gap) over the valence edge. HSE06's gap of amorphous InGaZnO₄ is 21% under measured ones, and DD-PBE0's and HISS's are 8 to 9% over.", "cell": {"atoms": "In12 Ga36 Zn24 O96", "side_Å": 12.93, "film's_density_g/cm³": 5.48}, "site": "cell 7, site 90, an O that was chosen for having the largest share of its cell's highest filled level in r²SCAN", "that_O_in_the_perfect_film": {"its_metals_(and_how_many_O_each_has)": "Zn at 1.90 Å (4 O), Zn at 1.91 Å (4 O), In at 2.06 Å (5 O)", "Bader_charge_e": -1.28, "electron's_potential_energy_over_the_mean_at_O_eV": 0.87, "atoms_within_3.5_Å_of_it_xyz": "O 0.00 0.00 0.00; Zn 1.36 -1.33 0.10; Zn -1.36 -0.63 1.19; In -0.23 1.01 -1.78; O -2.57 -1.66 0.03; O 2.59 -0.97 -1.41; O 2.43 -1.30 1.71; O -1.56 0.53 2.81; O -0.56 -1.91 2.60; O -2.24 0.43 -2.35; O 0.10 -0.52 -3.28; O -1.06 2.99 -1.22; O 1.62 1.77 -2.48"}, "cell's_gap_eV": {"r²SCAN": 1.64, "HSE06": 2.83, "DD-PBE0": 3.98, "HISS": 3.75, "HSE06, relaxed": 2.88}, "calculated_static_permittivity_in_the_correction": 11.3, "charges": [{"charge": "+2", "starting_structures": "48, of which 3 shared their charge with a band, or had no bond to hold it", "it_is": "a peroxide ion", "bonds": ["O–O at 1.533 Å"], "its_anions": [{"atom": "O", "its_metals_(and_how_many_O_each_has)": "Zn at 1.94 Å (4 O), Zn at 2.06 Å (4 O)", "Bader_charge_e": -0.68}, {"atom": "O", "its_metals_(and_how_many_O_each_has)": "Zn at 2.04 Å (4 O), Zn at 2.11 Å (4 O), In at 2.26 Å (6 O)", "Bader_charge_e": -0.73}], "from_the_chosen_site_Å": 0.88, "film's_change": {"furthest_move": "O by 2.03 Å", "move_over_0.5_Å": "2 O and 1 Ga", "bonds_broken": "1 Ga–O", "bonds_made": "1 Ga–O"}, "atoms_within_3.5_Å_xyz": "O 0.68 0.09 0.34; O -0.68 -0.08 -0.34; Zn 0.74 -1.64 -0.53; Zn -2.19 -0.76 0.84; In -0.93 0.96 -2.33; Zn 1.47 0.29 2.24; O 1.97 -1.15 -1.92; O -1.20 -1.99 2.13; O 1.53 2.21 1.89; Zn 2.46 0.78 -2.04; O -2.36 0.43 2.40", "its_own_atoms'_wavenumbers_cm⁻¹": [784, 453, 413, 258, 206, 190], "formation_energy_eV": {"r²SCAN": 3.95, "HSE06": 4.49, "DD-PBE0": 5.5, "HISS": 5.48, "HSE06, relaxed": 4.53}, "of_which_the_images'_correction_in_r²SCAN_eV": 0.48}, {"charge": "+1", "starting_structures": "12, of which 12 spread the hole over many atoms", "no_form_in_r²SCAN": "r²SCAN found none here.", "the_hole_as_it_relaxed_in_HSE06_directly,_with_that_method's_lengths_and_spins": {"atoms_with_at_least_0.1_of_the_hole's_spin": [{"atom": "O", "its_metals_(and_how_many_O_each_has)": "Zn at 2.00 Å (4 O), Zn at 2.08 Å (4 O), In at 2.29 Å (6 O)", "spin": 0.87}], "from_the_chosen_site_Å": 0.2, "from_the_other_charges'_forms_Å": {"+2": 1.1}, "film's_change": {"furthest_move": "In by 0.29 Å"}, "formation_energy_eV": {"HSE06, relaxed": 2.5}}}], "levels_from_the_conduction_edge_eV": {"(+2/0)": {"r²SCAN": -1.97, "HSE06": -2.25, "DD-PBE0": -2.75, "HISS": -2.74, "HSE06, relaxed": -2.27}, "(+2/+1)": {"HSE06, relaxed": -2.03}, "(+1/0)": {"HSE06, relaxed": -2.5}}, "those_levels_over_the_valence_edge_eV": {"(+2/0)": {"r²SCAN": -0.33, "HSE06": 0.59, "DD-PBE0": 1.23, "HISS": 1.02, "HSE06, relaxed": 0.61}, "(+2/+1)": {"HSE06, relaxed": 0.85}, "(+1/0)": {"HSE06, relaxed": 0.38}}, "correlation_energy_U,_the_second_electron's_level_less_the_first's_eV": {"HSE06, relaxed": -0.47}, "notes": ["In r²SCAN the level (+2/0) is under the valence edge, so that charge's holes would rather be in the band."], "note_on_the_runs": "A run of rough relaxations has up to four, with the time of all and the steps of the longest.", "run_times": ["rough r²SCAN relaxations of a search, in our DFT code, 32 runs (168 atoms): 177 to 2,704 s each on 4 vCPUs (AMD EPYC, Intel Xeon).", "relaxations with a learned potential, and not DFT (168 atoms): 6 s on one shared H100.", "r²SCAN relaxation and single point, in our DFT code (168 atoms): 247 s on 8 vCPUs (Intel Xeon).", "single points in HSE06, DD-PBE0, HISS, with the search for lower states, in our DFT code (168 atoms): 50 s on one H100.", "HSE06 relaxation and single point, in our DFT code, 2 runs (168 atoms): 24 to 57 s each on one H100.", "r²SCAN force constants by finite differences, in our DFT code, 2 runs (168 atoms): 397 to 458 s each on 8 vCPUs (AMD EPYC, Intel Xeon).", "r²SCAN relaxation and single point, in our DFT code (168 atoms): 14 s on one H200.", "rough r²SCAN relaxations of a search, in our DFT code (168 atoms): 10 s on one H200.", "single points in HSE06, DD-PBE0, HISS, with the search for lower states, in our DFT code (168 atoms): 38 s on one H200.", "HSE06 relaxation and single point, in our DFT code (168 atoms): 30 s on one H200.", "single points in r²SCAN, HSE06, DD-PBE0, HISS, with the search for lower states, in our DFT code (168 atoms): 137 s on one H200.", "single points in HSE06, with the search for lower states, in our DFT code (168 atoms): 41 s on one H200."]}